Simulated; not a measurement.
{"formula": "NaFe2Cl6", "space_group": "C2", "property": "orbital make-up of the electronic states", "method": {"name": "r²SCAN+U+rVV10 (U = 2.5 eV on Fe), with Löwdin's projections of the states", "program": "our DFT code", "known_error": "In our tests on eleven compounds of Cr to Ni, VASP's U, which acts on other orbitals than our DFT code's, gave the d states 1 to 9 points more of the valence edge, in one made the lowest empty state another band's, and moved the d states' centre up by up to 0.4 eV and the anion's p down by up to 0.6 in the five where those were compared, while another choice of orbitals often changes a share by 10 to 60% of itself."}, "notes": ["Our DFT code projects the states on free atoms' orbitals, made orthogonal by Löwdin's method, and our own script averages over energy, so counts and shares are approximate.", "A shell's centre is the mean energy of the middle 80% of its filled states, over all its element's atoms, and its marks are the means around their 10% and 90% points. Its count includes its share of the bonds, so a formally empty shell has one too.", "Energies are from the valence-band top, and states are counted down to −12 eV, or −17 for Cl 3p. A shell may have gaps between its marks, so its centre is a mean and needn't be a level. Weight in a distant band can pull a mark far out, and the centre too.", "The U lowers the filled states of the shell that it acts on and raises the empty ones, so these figures depend on its size.", "The shares of the highest filled and the lowest empty state are means over any states that are degenerate with them. Those within 0.3 eV can differ, since a flatter band nearby can outweigh that state.", "The rest of the states lies in shells that aren't named, such as most elements' outer s, or in no orbital, as between the atoms. Most metals' empty p shells aren't projected on, so their neighbours' counts and shares take in part of that weight.", "The remaining notes are on the crystal's structure and ground state.", "In our tests on five chlorides and bromides, the gap in r²SCAN with a U was up to 1.5 eV too narrow.", "r²SCAN+U+rVV10 can choose the wrong magnetic order, or give one to a crystal that really has none.", "With a U, an order of the d orbitals can distort a crystal far more than it really does."], "caution": "The crystal's structure or ground state is in some doubt; see the notes after the results.", "values": {"filled_shells": {"Fe 3d": {"electrons_per_atom": 6.0, "centre_eV": -4.87, "lower_mark_eV": -7.3, "upper_mark_eV": -1.1}, "Cl 3p": {"electrons_per_atom": 5.6, "centre_eV": -2.58, "lower_mark_eV": -4.4, "upper_mark_eV": -1.3}}, "shares_within_0.3_eV_of_the_valence_band_top_percent": {"Fe 3d": 80, "Cl 3p": 18, "the rest": 1}, "shares_within_0.3_eV_of_the_conduction_band_bottom_percent": {"Fe 3d": 79, "Cl 3p": 18, "the rest": 3}, "shares_of_the_highest_filled_state_percent": {"Fe 3d": 79, "Cl 3p": 20, "the rest": 1}, "shares_of_the_lowest_empty_state_percent": {"Fe 3d": 86, "Cl 3p": 11, "the rest": 3}}, "structure": {"cell": {"a": 12.719, "b": 11.504, "c": 6.485, "beta": 100.41}, "sites": [["Na", "2a", 0, 0, 0], ["Na", "2b", 0, 0.2057, 0.5], ["Fe", "4c", 0.1943, 0.5188, 0.5404], ["Fe", "4c", 0.2032, 0.6983, 0.031], ["Cl", "4c", 0.1172, 0.1849, 0.8862], ["Cl", "4c", 0.1168, 0.8413, 0.8436], ["Cl", "4c", 0.1295, 0.019, 0.3956], ["Cl", "4c", 0.1321, 0.3655, 0.3616], ["Cl", "4c", 0.1336, 0.6762, 0.3531], ["Cl", "4c", 0.1356, 0.5221, 0.8465]], "relaxed_in": "r²SCAN+U+rVV10 (U = 2.5 eV on Fe)", "starting_structure": "a calculated one from the Alexandria database"}, "ground_state": {"method": "r²SCAN+U+rVV10", "program": "our DFT code", "energy_above_hull_meV_per_atom": 71, "magnetic_order": "antiferromagnetic", "kind_of_order_is_decided_in_this_method": false}, "notes_on_the_results": {"notes": ["The remaining notes are on the crystal's structure and ground state.", "The crystal's relaxation began in space group C2/c with 18 atoms in the primitive cell, and didn't keep that symmetry.", "The magnetic order is undecided, since the lowest states are too close to rank with confidence.", "The electrons with a U may settle in several states, and this is the lowest that a search found in this cell."]}, "run_times": {"this_property": ["Our DFT code, r²SCAN+U+rVV10 single point with density of states (18 atoms, 36 k-points, 441-point k-mesh for the density of states, spin-polarised): 4.2 min on 16 vCPUs (AMD EPYC)."]}}